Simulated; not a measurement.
{"formula": "ScPd6Pt", "space_group": "P4/mmm", "property": "orbital make-up of the electronic states", "method": {"name": "r²SCAN, with Löwdin's projections of the states", "program": "our DFT code", "known_error": "In our tests on 61 crystals, our DFT code and VASP agreed within 0.05 eV on a centre and 1 point on a share nine times in ten, but another choice of orbitals often changes a share by 10 to 60% of itself, and typically moves a centre by 0.1 eV, or by 0.3 for an early metal's d and 0.7 for a metal's p."}, "notes": ["Our DFT code projects the states on free atoms' orbitals, made orthogonal by Löwdin's method, and our own script averages over energy, so counts and shares are approximate.", "A shell's centre is the mean energy of the middle 80% of its filled states, over all its element's atoms, and its marks are the means around their 10% and 90% points. Its count includes its share of the bonds, so a formally empty shell has one too.", "Energies are from the Fermi level, and states are counted down to −12 eV, or −17 for Sc 3d. A shell may have gaps between its marks, so its centre is a mean and needn't be a level. Weight in a distant band can pull a mark far out, and the centre too.", "Densities of states are of both spins, and are converged to about 5%, except beside narrow peaks and in dips. Those at the Fermi level are averaged over about 0.1 eV, so beside a steep edge they take in its tail.", "The rest of the states lies in shells that aren't named, such as most elements' outer s, or in no orbital, as between the atoms. Most metals' empty p shells aren't projected on, so their neighbours' counts and shares take in part of that weight.", "The d shell of Sc is wide enough to take in part of the neighbours' states, so its weight in the filled states and at the Fermi level can be too high.", "These states are calculated without spin–orbit coupling, which would split Pt 5d."], "structure": {"cell": {"a": 5.52, "c": 4.03}, "sites": [["Sc", "1a", 0, 0, 0], ["Pd", "2f", 0, 0.5, 0], ["Pd", "4k", 0.2509, 0.2509, 0.5], ["Pt", "1c", 0.5, 0.5, 0]], "relaxed_in": "r²SCAN", "starting_structure": "a calculated one from the Alexandria database"}, "values": {"filled_shells": {"Sc 3d": {"electrons_per_atom": 1.6, "centre_eV": -2.66, "lower_mark_eV": -4.6, "upper_mark_eV": -0.6}, "Pd 4d": {"electrons_per_atom": 9.3, "centre_eV": -2.64, "lower_mark_eV": -4.6, "upper_mark_eV": -0.6}, "Pt 5d": {"electrons_per_atom": 9.0, "centre_eV": -2.62, "lower_mark_eV": -4.8, "upper_mark_eV": -0.4}}, "states_at_the_fermi_level_per_eV_per_atom": 1.0, "mean_states_per_eV_per_atom_in_ranges_from_the_fermi_level": {"−1.5 to 0 eV": 1.49, "−0.3 to 0 eV": 1.62, "0 to 0.3 eV": 0.63, "0 to 1.5 eV": 0.36}, "shares_at_the_fermi_level_percent": {"Pd 4d": 72, "Pt 5d": 17, "Sc 3d": 2, "the rest": 8}, "states_at_the_fermi_level_per_eV_per_atom_of_its_element": {"Sc 3d": 0.19, "Pd 4d": 0.97, "Pt 5d": 1.36}}, "ground_state": {"method": "r²SCAN", "program": "our DFT code", "energy_above_hull_meV_per_atom": 53, "magnetic_order": "none"}, "notes_on_the_results": {"notes": ["Within 1.5 eV of the Fermi level the density of states, per eV and atom and averaged over about 0.1 eV, is highest (2.07) at the lower end of that range. Within 1.5 eV of the Fermi level it is lowest (0.23) at +0.65 eV."]}, "run_times": {"this_property": ["Our DFT code, r²SCAN single point with density of states (8 atoms, 441 k-points, 2,304-point k-mesh for the density of states): 21 s on 16 vCPUs (Intel Xeon)."]}}